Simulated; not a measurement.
{"material": "amorphous Ge₉Ag₅Te₆₆S₂₀", "nominal_atomic_percent": {"Ag": 5.0, "Ge": 9.0, "S": 20.0, "Te": 66.0}, "how_its_cells_were_made": "The learned potential PET-MAD-S 1.6 cooled 6 melts of about 100 atoms (starting temperature 1100 to 1400 K) at 12 to 15 K/ps, under 1 GPa and with its pressure corrected to DFT's, to 45% of their starting temperature, and then to 300 K in a few ps. VASP, in r²SCAN+rVV10 without spin, then relaxed each glass's atoms and volume at 0 K. The melts were cooled under a load, which was chosen to bring six trial glasses near their measured densities. So fast a quench leaves more disorder than a real glass has, and the composition may really crystallise or unmix.", "cell": "Number 4 of 6. One cell's values scatter about the glass's.", "atoms_in_the_cell": {"Ag": 6, "Ge": 9, "S": 20, "Te": 67}, "structure": {"method": "A learned potential's quench, last relaxed in r²SCAN+rVV10 by our DFT code.", "cubic_cell_side_angstrom": 14.774, "positions_angstrom": {"Ag": [[4.4, 1.63, 4.86], [11.03, 3.28, 1.41], [2.93, 12.46, 6.89], [9.3, 11.97, 7.04], [11.47, 11.86, 9.07], [1.02, 5.13, 13.78]], "Ge": [[9.55, 12.63, 14.16], [8.69, 11.0, 11.05], [2.82, 7.01, 7.64], [8.04, 7.79, 9.96], [6.77, 4.92, 10.8], [0.73, 8.4, 7.53], [0.71, 6.59, 10.39], [14.39, 9.94, 4.29], [2.27, 4.75, 4.97]], "S": [[3.94, 5.82, 6.08], [0.5, 5.72, 5.96], [9.02, 14.77, 14.25], [2.38, 5.54, 9.31], [12.86, 6.78, 2.11], [11.45, 12.38, 13.0], [6.97, 9.73, 10.37], [7.95, 11.43, 13.1], [13.79, 9.25, 6.35], [6.79, 6.33, 8.87], [7.72, 8.43, 1.79], [8.35, 6.66, 11.88], [9.94, 11.63, 1.31], [11.9, 0.48, 8.6], [14.46, 4.99, 11.48], [14.03, 7.49, 8.96], [10.4, 14.13, 5.69], [4.16, 8.69, 8.19], [2.13, 2.56, 5.29], [10.63, 9.96, 10.74]], "Te": [[2.92, 11.93, 0.43], [1.83, 11.43, 4.41], [1.04, 1.3, 12.32], [1.67, 8.66, 11.77], [8.03, 1.36, 3.57], [10.93, 1.82, 6.58], [8.25, 6.24, 2.69], [12.14, 12.57, 6.36], [0.74, 12.21, 13.54], [0.45, 7.76, 3.0], [0.78, 14.49, 6.75], [4.72, 13.94, 13.56], [10.79, 8.59, 13.77], [13.45, 4.12, 6.07], [6.23, 3.42, 3.85], [11.05, 0.51, 1.15], [11.37, 8.61, 1.74], [6.34, 0.06, 6.28], [11.3, 4.19, 8.53], [9.45, 5.98, 6.93], [10.22, 3.73, 4.04], [0.84, 7.92, 14.37], [10.23, 8.23, 8.65], [4.56, 6.42, 11.9], [0.68, 13.84, 9.52], [14.2, 11.44, 9.62], [5.03, 3.35, 8.61], [6.62, 14.67, 1.49], [5.07, 13.53, 8.5], [2.65, 1.26, 14.49], [5.42, 12.42, 4.78], [13.87, 11.83, 1.05], [6.61, 11.26, 7.25], [9.1, 10.01, 4.78], [6.49, 7.35, 13.69], [4.2, 14.41, 2.83], [7.92, 12.04, 2.97], [2.19, 10.27, 8.75], [2.81, 8.77, 4.56], [2.5, 5.15, 2.42], [9.39, 5.26, 0.37], [4.71, 10.17, 13.98], [5.5, 8.62, 3.05], [3.26, 12.97, 11.41], [7.52, 3.3, 14.25], [11.31, 14.06, 11.28], [9.32, 3.2, 10.32], [12.16, 11.24, 3.81], [13.27, 2.12, 9.72], [6.33, 0.95, 11.92], [5.31, 3.93, 1.0], [13.66, 3.46, 0.19], [11.49, 6.12, 4.92], [4.06, 7.9, 0.62], [0.31, 13.72, 2.62], [6.92, 8.7, 5.83], [0.65, 2.41, 7.62], [13.13, 0.83, 3.32], [13.48, 0.79, 13.99], [0.27, 2.91, 2.54], [13.5, 8.98, 12.72], [7.47, 2.44, 7.69], [12.18, 6.27, 12.47], [4.15, 1.26, 10.23], [3.55, 4.09, 13.23], [10.9, 3.66, 12.63], [8.97, 13.25, 9.66]]}}, "density": {"method": "The volume that VASP's r²SCAN+rVV10 gave after the learned potential's quench.", "known_error": "It was about 4% under the measured density in 32 chalcogenide glasses and films.", "g_per_cm3": 5.4}, "thermal_conductivity": {"method": "Calculated by the harmonic theory of Allen and Feldman, in r²SCAN+rVV10 without spin, by our plane-wave PAW DFT code. That relaxed the cell's atoms again at its volume, to 0.003 eV/Å, and found its force constants by perturbation theory, at 420 eV and Γ. They were interpolated to 4×4×4 wavevectors. The long-ranged forces of the Born charges are left out in this cell, where the filled and empty levels at that k-point, which may be a defect's, lie within 0.5 eV, and the levels there are smeared by 0.05 eV. A mode's diffusivity sums its couplings to the others by the heat flux, and we gave that sum's delta function a Gaussian's standard deviation of 0.31 meV, which is four spacings of the lower half of the modes. The modes have Bose–Einstein statistics, and the structure is frozen at every temperature. Anharmonicity, the long free paths of sound waves, any electrons' heat and a film's interfaces are left out.", "known_error": "It usually reads low, and it failed its check on changes. For about 35 chalcogenide glasses and films at room temperature, it gave a median of about 0.75 of the measured value, and 0.6 to 1.15 for eight in ten. Most bulk selenides read about 0.7, as did Ge₂Sb₂Te₅, the best-measured film, while one laboratory's films and two Te-rich glasses mostly read high. It followed the changes among bulk Ge–Ga–Se glasses, but among like tellurides it did worse than assuming none. Other temperatures are unchecked, and many such glasses soften or crystallise below 600 K.", "at_300_k_w_per_m_k": 0.147, "along_x_y_and_z_at_300_k_w_per_m_k": [0.137, 0.141, 0.161], "by_temperature_w_per_m_k": {"100 K": 0.136, "150 K": 0.142, "200 K": 0.145, "250 K": 0.146, "300 K": 0.147, "400 K": 0.147, "500 K": 0.147, "600 K": 0.148}}, "run_times": ["r²SCAN+rVV10 relaxation, perturbation theory and Allen–Feldman sums in our DFT code (102 atoms): 3,703 s on 16 vCPUs (AMD EPYC)."]}